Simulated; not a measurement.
{"formula": "Bi4Te3S3", "space_group": "R3m", "property": "Seebeck coefficient against doping and temperature", "of": {"carriers": "electrons"}, "method": {"name": "Boltzmann equation at a constant relaxation time, on HSE06's bands with spin–orbit coupling, as our own script fitted them to its levels and r²SCAN's", "program": "The DFT code and BoltzTraP2 26.3.1", "known_error": "In our tests on five undoped semimetals at 300 K, it had the wrong sign in two, and missed the measured coefficients by 8 to 79 μV/K, while it gave another, Fe₂VAl, a false gap of about 1 eV. In later tests with the DFT code on ScAs and WSi₂, whose bands overlap by over 1 eV, it had the right signs, and missed their small coefficients by up to 7 μV/K. In our tests on 16 doped crystals with gaps under 1 eV in r²SCAN, it missed 66 measured coefficients by 20 μV/K in the median, and nine in ten by under 70. Our checks add no k-points between the lines that a note describes, so a value can occasionally be off by several times what they show, above all where many bands cross near an edge, as in a supercell."}, "notes": ["The undoped values hang on the gap, and the coefficient above all on the assumption that electrons and holes have the same relaxation time.", "Each mass is that of one parabolic band with as many electrons and the same conductivity or Seebeck coefficient. Those are of the electrons alone, and count the undoped crystal's own among them.", "While one sign of carrier conducts, the coefficient depends on how the relaxation time changes with energy, and not on its length. The second set of values has scattering in proportion to the density of states, which in doped crystals missed measurements by more, nearly always falling short, and sometimes had the wrong sign.", "Doping only moves the Fermi level in the static crystal's bands, which is crude at 10²¹ per cm³. Phonon drag and polarons are left out, and whether the crystal can be so doped or so heated isn't calculated.", "The remaining notes are on the crystal's structure and ground state.", "Without spin–orbit coupling, the gap in r²SCAN+rVV10 of a compound of Pb, Bi or Po can be far wider than the real one, as it is in PbTe and Bi₂Te₃.", "With spin–orbit coupling a gap in r²SCAN+rVV10 is usually too narrow, so it needn't be nearer the real one than the gap without."], "caution": "Some of these results are doubtful; see the notes after them.", "structure": {"cell": {"a": 4.197, "c": 59.633}, "sites": [["Bi", "3a", 0, 0, 0], ["Bi", "3a", 0, 0, 0.1013], ["Bi", "3a", 0, 0, 0.4937], ["Bi", "3a", 0, 0, 0.6072], ["Te", "3a", 0, 0, 0.1907], ["Te", "3a", 0, 0, 0.4046], ["Te", "3a", 0, 0, 0.9103], ["S", "3a", 0, 0, 0.3038], ["S", "3a", 0, 0, 0.689], ["S", "3a", 0, 0, 0.7979]], "relaxed_in": "r²SCAN+rVV10", "starting_structure": "a calculated one from the Materials Project"}, "values": {"net_doping_per_cm3": [1e+18, 1e+19, 1e+20, 1e+21], "seebeck_coefficient_microvolt_per_K": {"300 K": [-24, -95, -43, null], "600 K": [-5, -51, -76, null], "900 K": [-20, -40, -99, null]}, "seebeck_coefficient_with_scattering_by_density_of_states_microvolt_per_K": {"300 K": [null, -30, -34, null], "600 K": [-47, -51, -53, null], "900 K": [-68, -70, -63, null]}, "seebeck_coefficient_by_axis_microvolt_per_K": {"a": {"300 K": [-31, -104, -43, null], "600 K": [-14, -61, -78, null], "900 K": [-30, -50, -101, null]}, "c": {"300 K": [null, null, null, null], "600 K": [null, null, null, null], "900 K": [null, null, 23, null]}}, "conductivity_over_relaxation_time_1e18_per_ohm_m_s": {"300 K": [0.53, 1.0, 4.7, null], "600 K": [1.4, 1.5, 4.8, null], "900 K": [2.4, 2.5, 5.0, null]}, "conductivity_over_relaxation_time_by_axis_1e18_per_ohm_m_s": {"a": {"300 K": [0.67, 1.4, 7.0, null], "600 K": [1.9, 2.0, 7.1, null], "900 K": [3.4, 3.5, 7.4, null]}, "c": {"300 K": [0.25, 0.37, null, null], "600 K": [0.41, 0.38, null, null], "900 K": [0.48, 0.45, 0.27, null]}}, "undoped_seebeck_coefficient_microvolt_per_K": {"300 K": 11, "600 K": 0, "900 K": -17}, "undoped_seebeck_coefficient_with_scattering_by_density_of_states_microvolt_per_K": {"300 K": null, "600 K": -46, "900 K": -68}, "undoped_seebeck_coefficient_by_axis_microvolt_per_K": {"a": {"300 K": 5, "600 K": -8, "900 K": -28}, "c": {"300 K": null, "600 K": null, "900 K": null}}, "undoped_conductivity_over_relaxation_time_1e18_per_ohm_m_s": {"300 K": 0.51, "600 K": 1.4, "900 K": 2.4}, "undoped_conductivity_over_relaxation_time_by_axis_1e18_per_ohm_m_s": {"a": {"300 K": 0.65, "600 K": 1.9, "900 K": 3.3}, "c": {"300 K": 0.25, "600 K": 0.41, "900 K": 0.48}}, "undoped_carriers_of_each_sign_per_cm3": {"300 K": 2.1e+18, "600 K": 1.1e+19, "900 K": 2.7e+19}, "fermi_level_above_the_conduction_band_bottom_eV": {"300 K": [0.0, 0.05, 0.23, null], "600 K": [0.02, 0.04, 0.23, null], "900 K": [0.04, 0.06, 0.22, null]}, "conductivity_mass_in_electron_masses": {"300 K": [0.21, 0.29, 0.6, null], "600 K": [0.39, 0.42, 0.59, null], "900 K": [0.5, 0.51, 0.59, null]}, "seebeck_mass_in_electron_masses": {"300 K": [0.18, 0.19, 0.31, null], "600 K": [0.23, 0.23, 0.29, null], "900 K": [0.26, 0.27, 0.3, null]}, "highest_power_factor_over_relaxation_time_1e10_W_per_m_K2_s": {"300 K": 0.97, "600 K": 3.1, "900 K": 6.8}, "doping_at_that_power_factor_per_cm3": {"300 K": 1e+19, "600 K": 3e+20, "900 K": 3e+20}, "seebeck_coefficient_at_that_power_factor_microvolt_per_K": {"300 K": -87, "600 K": -48, "900 K": -69}, "with_a_coefficient_of_at_least_100_microvolt_per_K": {"highest_power_factor_over_relaxation_time_1e10_W_per_m_K2_s": {"900 K": 4.6}, "doping_at_that_power_factor_per_cm3": {"900 K": 9e+19}, "seebeck_coefficient_at_that_power_factor_microvolt_per_K": {"900 K": -100}}, "gap_of_these_bands_eV": 0.03}, "ground_state": {"method": "r²SCAN+rVV10", "program": "dft", "energy_above_hull_meV_per_atom": 14, "magnetic_order": "none"}, "notes_on_the_results": {"notes": ["The bands are r²SCAN's, corrected by a fit to HSE06's own levels at 46 k-points. Near the edges the fit misses a point that is left out of it by about 11 meV, on average.", "The bands have a gap of 0.03 eV, against a gap of 0.05 eV in r²SCAN with spin–orbit coupling. A narrow gap or an overlap can change much with the method, and these results with it. HSE06 was made self-consistent on a thin k-mesh, which can widen a narrow gap by about 0.05 eV.", "The sums count the calculated bands' states within 1.2 eV of the band edges, with BoltzTraP2's limit on the Fermi function's argument (fd._FD_XMAX) set to 60. For the second set, our script finds the mean squared velocity at each energy in bins of 0.005 meV, on up to eight randomly shifted k-meshes.", "BoltzTraP2 interpolated the bands from 662 k-points that symmetry leaves distinct, and misses further points near the edges by about 4 meV. The crystal's lattice planes lie up to 19.9 Å apart, so each k-point near a band edge was put on a line of 16 across the zone, at right angles to those planes. As a check, the sums were repeated with lines of half as many, and with a Fourier series that is smoother from one line to the next, and on a coarser mesh of the interpolated bands, each time with other random shifts. That changes the given tables of Seebeck coefficients and conductivities by 5% or less, with a coefficient's size taken as at least 86 μV/K and at most 500. Any that it changes by over 5%, or doesn't give, is null, as is an axis's coefficient wherever its conductivity is. So is any mass or power factor that rests on one, or itself changes by over 10%, or whose best doping isn't settled.", "The undoped crystal's own electrons and holes change the coefficient by 10 μV/K or more up to 10¹⁹ per cm³ at 300 K, up to 10¹⁹ at 600 K and up to 10²⁰ at 900 K, and the second set's often at heavier doping and lower temperature too. Those values hang on the gap, and on giving electrons and holes the same relaxation time.", "A Seebeck coefficient is also null where the Fermi level would lie over 0.5 eV beyond the gap, which wasn't calculated.", "The values without an axis are for grains of all orientations side by side. It can conduct under 5% as well along c as it does at best, so the coefficient there is of little use, and a few carriers of the other sign can set it.", "The highest power factor is sought among the dopings of 10¹⁷ to 10²¹ per cm³ that give the coefficient the carriers' own sign, and leave the Fermi level within 0.5 eV of the gap. At 600 and 900 K it is still rising at one of those limits. At 300, 600 and 900 K its coefficient is under 100 μV/K in size, so the carriers' own conduction of heat would leave a poor thermoelectric."]}, "run_times": {"this_property": ["r²SCAN single point, 2 runs (10 atoms): 12 s (49 k-points) and 20 s (169 k-points) on 4 vCPUs (AMD EPYC).", "r²SCAN single point with band energies, 3 runs (10 atoms, 100 k-points): from 13 s (bands at 7 k-points) to 35 s (bands at 55 k-points) on 4 vCPUs (AMD EPYC), summing to 70 s.", "r²SCAN+SOC single point with band energies, 12 runs (10 atoms, 100 k-points): from 16 s (bands at 8 k-points) to 3.3 min (bands at 96 k-points) on 16 vCPUs, summing to 18 min.", "Gaussian-process model of a hybrid's correction to the bands, 4 runs: 1 to 2 s each on 4 vCPUs (Intel Xeon), summing to 6 s.", "HSE06+SOC single point with band energies, 3 runs (10 atoms, 16 k-points, light settings): from 4.5 min (bands at 12 k-points) to 7.1 min (bands at 18 k-points) on 16 vCPUs (AMD EPYC), summing to 17 min.", "BoltzTraP2, band interpolation and Boltzmann transport, 4 runs (10 atoms, 18 bands): from 34 s (338 irreducible k-points) to 54 s (662 irreducible k-points) on 4 vCPUs (AMD EPYC), summing to 2.9 min.", "Together these used 9.5 vCPU-hours."]}}